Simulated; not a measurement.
{"formula": "Mg3PdAu2", "space_group": "P4/mmm", "property": "Bader charges", "method": {"name": "r²SCAN, with Bader's analysis of the density", "program": "our DFT code", "known_error": "In our tests on over 100 crystals, our DFT code's and VASP's mean charges of an element differed by 0.01 e in the median, and by about 0.3 e at most, in perchlorates, where our DFT code's match a calculation with all the electrons."}, "notes": ["A Bader charge is not an oxidation state: in a salt it's usually smaller, and in an alloy it also counts how the atoms share the space.", "Our own script averages the atoms' charges, and gives any maximum of the density on a bond between two like atoms of a non-metal or metalloid to those atoms.", "Electrons between the atoms, as in an electride, count as an atom's unless the density has a maximum there.", "The values leave out spin–orbit coupling."], "structure": {"cell": {"a": 3.21, "c": 9.844}, "sites": [["Mg", "1a", 0, 0, 0], ["Mg", "2g", 0, 0, 0.3424], ["Pd", "1d", 0.5, 0.5, 0.5], ["Au", "2h", 0.5, 0.5, 0.1727]], "relaxed_in": "r²SCAN", "starting_structure": "a calculated one from the Open Quantum Materials Database"}, "values": {"mean_charges_e": {"Mg": 1.61, "Pd": -1.63, "Au": -1.59}, "mean_basin_volumes_Å3": {"Mg": 5.6, "Pd": 26.7, "Au": 28.9}}, "ground_state": {"method": "r²SCAN", "program": "our DFT code", "energy_above_hull_meV_per_atom": 2, "magnetic_order": "none"}, "run_times": {"this_property": ["Our DFT code, r²SCAN single point with Bader charges (6 atoms, 864 k-points): 12 s on 4 vCPUs (AMD EPYC)."]}}